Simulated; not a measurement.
{"formula": "SrGe2O3S2", "space_group": "P2_1/c", "property": "Bader charges", "method": {"name": "r²SCAN, with Bader's analysis of the density", "program": "our DFT code", "known_error": "In our tests on over 100 crystals, our DFT code's and VASP's mean charges of an element differed by 0.01 e in the median, and by about 0.3 e at most, in perchlorates, where our DFT code's match a calculation with all the electrons."}, "notes": ["A Bader charge is not an oxidation state: in a salt it's usually smaller, and in an alloy it also counts how the atoms share the space.", "Our own script averages the atoms' charges, and gives any maximum of the density on a bond between two like atoms of a non-metal or metalloid to those atoms.", "The remaining notes are on the crystal's structure and ground state.", "The gap in r²SCAN is typically 20 to 30% too narrow, by our tests."], "values": {"mean_charges_e": {"Sr": 1.65, "Ge": 2.15, "O": -1.31, "S": -1.01}, "mean_basin_volumes_Å3": {"Sr": 19.2, "Ge": 9.5, "O": 15.1, "S": 32.7}}, "structure": {"cell": {"a": 7.374, "b": 9.16, "c": 8.848, "beta": 95.02}, "sites": [["Sr", "4e", 0.1666, 0.0914, 0.2757], ["Ge", "4e", 0.3995, 0.7067, 0.4557], ["Ge", "4e", 0.4084, 0.078, 0.749], ["O", "4e", 0.4084, 0.6193, 0.8651], ["O", "4e", 0.4172, 0.2109, 0.8976], ["O", "4e", 0.4972, 0.0858, 0.1729], ["S", "4e", 0.1407, 0.643, 0.516], ["S", "4e", 0.1484, 0.0986, 0.6294]], "relaxed_in": "r²SCAN", "starting_structure": "a calculated one from the Open Quantum Materials Database"}, "ground_state": {"method": "r²SCAN", "program": "our DFT code", "energy_above_hull_meV_per_atom": 0, "magnetic_order": "none"}, "run_times": {"this_property": ["Our DFT code, r²SCAN single point with Bader charges (32 atoms, 60 k-points): 22 s on 16 vCPUs (AMD EPYC)."]}}